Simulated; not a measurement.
{"conductor": "Cu (fcc)", "boundary": "Σ17 (410)[001] symmetric tilt boundary", "disorientation_deg": 28.1, "guest": "Ta", "series": ["The resistance that guests add to the Σ17 (410)[001] symmetric tilt boundary of Cu (fcc)", "The resistance that Ta adds to conductors' grain boundaries"], "method": "Landauer transmission at zero bias between two semi-infinite perfect crystals, from plane-wave PAW DFT in our DFT code, in r²SCAN, PBEsol and LAK (the meta-GGA of Lebeda, Aschebrock and Kümmel), all on one structure. The junction's potential comes from a slab of 111 atoms, with about 15 Å or more of each crystal, k-points that span 38 Å or more, a Gaussian smearing of 0.1 eV and no search for lower electronic states. Each crystal's potential comes from a bulk run of its own. The plane waves fade out smoothly around 450 eV in r²SCAN, 360 eV in PBEsol and 570 eV in LAK. The conductance per area, G, is averaged over the electrons' energies at 300 K, with the atoms at rest, and is summed over 774 inequivalent k-points in r²SCAN, which the program refined. With G₁ and G₂ the perfect crystals' ballistic conductances, the specific resistance is 1/G − (1/G₁ + 1/G₂)/2, a formula that takes the arriving electrons' directions to be randomised. 1 fΩ m² is 10⁻¹⁵ Ω m². Those sizes and methods are of the cell with 3.79 guests per nm². The clean boundary has the same cutoffs, in its own repeat.", "structure_found_by": "The clean boundary is flat, ordered and at 0 K. 1,750 trials on interatomic potentials, ranked by the learned potential PET-MAD, proposed its forms. r²SCAN relaxed the best in a periodic bicrystal, whose boundaries are about 12 Å apart, and this is the lowest that ended soundly, or the simplest that ties with it. It was then set between two perfect crystals at r²SCAN's lattice, which were held at the offset of that bicrystal's grains, and r²SCAN relaxed the 18 Å between them again, in a slab with about 7 Å or more of each. At 1.26 guests per nm², a learned potential proposed the guest's sites, r²SCAN relaxed 7 of them, and the lowest sound one was taken. Each denser cell starts from that site in a smaller repeat, with no new search, so it needn't be the lowest form at its coverage, and whether it would form wasn't calculated. Every cell was relaxed as a bicrystal with guests at one of its two boundaries, whose grains could part and slide, and then between perfect crystals as the clean one was. The guests are an ordered array, and not a random one. The dilute guest had no moment over 0.1 μB, so no cell has spin.", "tests": "On 15 ordered grain boundaries in 11 conductors, 25 Å of each crystal in the slab changed the resistance by at most 0.5%. Relaxing a region about 10 Å thicker around each of those boundaries changed its resistance by at most 2%. As a second code, SIESTA with TBtrans repeated 200 of our smaller ordered boundaries in PBEsol, on the same structures and by the same formula. Of those, 95 had a guest, and 183 were drawn at random. It gave no result on 2 more. Our DFT code's whole resistance differed from SIESTA's by a median 1.3%, and by at most 20%. In seven null tests, in which the guest was the host's own atom in a shaken supercell, the resistance came within 1.5% of the clean boundary's, and our margin for a real change is twice that. Without the refined run, what the guests add in the main method moved by a median 0.2% of the clean boundary's resistance, and by at most 3%, in 51 cells of 19 cases. A null test at copper's coherent twin was then 3.6% off, so without that run the margin is 7% at a boundary that reflects under a tenth.", "lab_check": "We found no usable measurement of what a known amount of an impurity adds to a boundary's resistance. On elemental metals' clean boundaries this method missed its lab check, as in earlier studies, since real polycrystals resisted up to several times as much.", "the_dilute_site": {"about": "In r²SCAN, PBEsol and RPBE, on r²SCAN's structures, scaled to each method's lattice, at a fixed length and at 0 K. A negative energy favours the boundary over the guest's lowest site in the bulk. In 20 tests, twice the area moved such an energy by about 0.04 eV on average (3 to 6% of the mean size), and by 0.2 eV at most. The lab check above isn't of these energies.", "sort": "in place of Cu", "distance_from_the_boundary's_plane_A": 0.01, "segregation_energy_eV": {"r²SCAN": -1.09, "PBEsol": -1.09, "RPBE": -0.79}}, "by_coverage": [{"guests_per_nm2": 1.26, "guests'_spacing_along_their_rows_and_between_those_A": [9.1, 8.7], "doubts": ["Some of these results are doubtful; see the notes after them."], "results": {"r²SCAN": {"specific_resistance_fOhm_m2": 0.353, "conductance_per_fOhm_m2": 0.8108, "perfect_crystal's_ballistic_conductance_per_fOhm_m2": 1.14, "percent_of_channels_reflected": 28.6, "program's_estimate_of_the_k_sum's_error_in_the_conductance_percent": 0.7}, "PBEsol": {"specific_resistance_fOhm_m2": 0.354, "conductance_per_fOhm_m2": 0.8117, "perfect_crystal's_ballistic_conductance_per_fOhm_m2": 1.14, "percent_of_channels_reflected": 28.8, "program's_estimate_of_the_k_sum's_error_in_the_conductance_percent": 0.7}, "LAK": {"specific_resistance_fOhm_m2": 0.353, "conductance_per_fOhm_m2": 0.8093, "perfect_crystal's_ballistic_conductance_per_fOhm_m2": 1.13, "percent_of_channels_reflected": 28.6, "program's_estimate_of_the_k_sum's_error_in_the_conductance_percent": 0.7}}, "clean_boundary's_specific_resistance_fOhm_m2": {"r²SCAN": 0.129, "PBEsol": 0.128, "LAK": 0.133}, "added_resistance_fOhm_m2": {"r²SCAN": 0.224, "PBEsol": 0.226, "LAK": 0.22}, "added_as_percent_of_the_clean": {"r²SCAN": 174, "PBEsol": 177, "LAK": 165}, "agreement": "All 3 methods with a value have it raise the resistance, by 165% to 177%.", "in_r²SCAN": {"guest's_neighbours_within_1.25_times_its_shortest_bonds_A": {"Cu": [2.65, 2.65, 2.69, 2.69, 2.69, 2.69, 2.85, 2.85, 2.9, 2.9, 2.9, 2.9, 2.93, 2.93]}, "widening_over_the_clean_boundary_A": 0.01, "grains'_slide_from_the_start_A": 0.0, "largest_change_in_a_distance_under_3.5_A_from_the_start_A": 0.04, "guest's_Bader_charge_e": 1.27}, "notes_on_the_results": {"doubts": ["In r²SCAN and PBEsol and LAK this cell or the clean one lacks the second, refined self-consistent run, so their difference is less sure."]}}, {"guests_per_nm2": 3.79, "guests'_spacing_along_their_rows_and_between_those_A": [3.6, 7.4], "doubts": ["Some of these results are doubtful; see the notes after them."], "results": {"r²SCAN": {"specific_resistance_fOhm_m2": 0.572, "conductance_per_fOhm_m2": 0.6886, "perfect_crystal's_ballistic_conductance_per_fOhm_m2": 1.14, "percent_of_channels_reflected": 39.4, "program's_estimate_of_the_k_sum's_error_in_the_conductance_percent": 0.7}, "PBEsol": {"specific_resistance_fOhm_m2": 0.572, "conductance_per_fOhm_m2": 0.6898, "perfect_crystal's_ballistic_conductance_per_fOhm_m2": 1.14, "percent_of_channels_reflected": 39.5, "program's_estimate_of_the_k_sum's_error_in_the_conductance_percent": 0.6}, "LAK": {"specific_resistance_fOhm_m2": 0.572, "conductance_per_fOhm_m2": 0.6872, "perfect_crystal's_ballistic_conductance_per_fOhm_m2": 1.13, "percent_of_channels_reflected": 39.3, "program's_estimate_of_the_k_sum's_error_in_the_conductance_percent": 0.7}}, "clean_boundary's_specific_resistance_fOhm_m2": {"r²SCAN": 0.129, "PBEsol": 0.128, "LAK": 0.133}, "added_resistance_fOhm_m2": {"r²SCAN": 0.443, "PBEsol": 0.444, "LAK": 0.439}, "added_as_percent_of_the_clean": {"r²SCAN": 343, "PBEsol": 347, "LAK": 330}, "agreement": "All 3 methods with a value have it raise the resistance, by 330% to 347%.", "in_r²SCAN": {"guest's_neighbours_within_1.25_times_its_shortest_bonds_A": {"Cu": [2.65, 2.65, 2.68, 2.68, 2.68, 2.69, 2.88, 2.88, 2.88, 2.88, 2.9, 2.9, 2.97, 2.97]}, "widening_over_the_clean_boundary_A": 0.05, "grains'_slide_from_the_start_A": 0.01, "largest_change_in_a_distance_under_3.5_A_from_the_start_A": 0.1, "guest's_Bader_charge_e": 1.31}, "notes_on_the_results": {"doubts": ["In r²SCAN and PBEsol and LAK this cell or the clean one lacks the second, refined self-consistent run, so their difference is less sure."]}}], "the_boundary": {"about": "In r²SCAN, for the clean boundary in the periodic bicrystal. A bond joins atoms within 3.05 Å. An atom is disturbed if its neighbours lie, as a root mean square, over a tenth of the shortest bond from their places in either grain.", "lattice_constants_A": [3.576, 3.576, 3.576], "energy_J_m2": 0.984, "excess_volume_A3_per_A2": 0.25, "repeat's_area_A2": 26.4, "the_boundary's_plane_is": "a mirror", "disturbed_atoms_per_nm2": 26.6, "net_bonds_missing_per_nm2": 11.4, "shortest_distances_A": {"bicrystal": {"Cu–Cu": 2.31}, "bulk": {"Cu–Cu": 2.53}}}, "structure_at_3.79_guests_per_nm2": {"guest's_place_among_the_atoms_between_counted_from_0": 19, "repeat_in_the_plane_A": [[3.5757, 0.0, 0.0], [-1.7878, 7.3714, 0.0]], "lower_crystal": {"fills_the_heights_below_A": 2.961, "vectors_A": [[-3.5757, 0.0, 0.0], [-1.7878, -7.3714, 0.0], [-1.7878, -1.7344, 0.4336]], "atoms_A": [["Cu", 0.003, 4.553, 5.779]]}, "atoms_between_A": [["Cu", 0.003, 0.217, 3.184], ["Cu", 0.003, 5.855, 3.613], ["Cu", 1.791, 4.125, 4.048], ["Cu", 0.003, 2.394, 4.475], ["Cu", 1.791, 0.652, 4.913], ["Cu", 1.791, 6.286, 5.359], ["Cu", 0.003, 4.556, 5.789], ["Cu", 1.791, 2.824, 6.209], ["Cu", 0.003, 1.097, 6.635], ["Cu", 0.003, 6.716, 7.083], ["Cu", 1.791, 4.963, 7.541], ["Cu", 0.003, 3.252, 7.957], ["Cu", 1.791, 1.555, 8.372], ["Cu", 1.791, 7.18, 8.762], ["Cu", 0.003, 5.362, 9.259], ["Cu", 1.791, 3.672, 9.836], ["Cu", 0.003, 2.04, 10.137], ["Cu", 1.791, 0.218, 10.45], ["Cu", 1.791, 5.866, 10.837], ["Ta", 0.003, 4.247, 12.016], ["Cu", 1.791, 2.296, 12.016], ["Cu", 0.003, 0.572, 12.017], ["Cu", 1.79, 5.866, 13.196], ["Cu", 1.79, 0.218, 13.583], ["Cu", 0.003, 2.041, 13.895], ["Cu", 1.79, 3.673, 14.196], ["Cu", 0.003, 5.362, 14.773], ["Cu", 1.791, 7.18, 15.271], ["Cu", 1.79, 1.555, 15.661], ["Cu", 0.003, 3.253, 16.076], ["Cu", 1.79, 4.963, 16.492], ["Cu", 0.003, 6.716, 16.95], ["Cu", 0.003, 1.097, 17.398], ["Cu", 1.79, 2.824, 17.824], ["Cu", 0.003, 4.557, 18.244], ["Cu", 1.79, 6.287, 18.673], ["Cu", 1.79, 0.653, 19.12], ["Cu", 0.003, 2.394, 19.558], ["Cu", 1.79, 4.126, 19.985], ["Cu", 0.003, 5.855, 20.419], ["Cu", 0.003, 0.217, 20.849]], "upper_crystal": {"fills_the_heights_above_A": 21.072, "vectors_A": [[3.5757, 0.0, 0.0], [1.7878, 7.3714, 0.0], [1.7878, 1.7344, 0.4336]], "atoms_A": [["Cu", 0.003, 4.554, 18.254]]}}, "run_times": ["r²SCAN relaxation between two leads, in our DFT code (73 atoms): 11 s on one H200.", "r²SCAN relaxation of a bicrystal and its third vector, in our DFT code, 2 runs (162 atoms): 42 to 175 s each on 32 vCPUs (AMD EPYC, AMD EPYC 9755).", "r²SCAN relaxation between two leads, in our DFT code, 2 runs (73 to 219 atoms): 115 to 762 s each on 32 vCPUs (AMD EPYC 9755).", "r²SCAN transmission in our DFT code, 3 runs (111 to 333 atoms): 87 to 375 s each on one H100.", "PBEsol transmission in our DFT code, 3 runs (111 to 333 atoms): 68 to 334 s each on one H100.", "LAK transmission in our DFT code, 3 runs (111 to 333 atoms): 75 to 585 s each on one H100.", "r²SCAN relaxation of a bicrystal and its third vector, in our DFT code, 2 runs (54 atoms): 29 to 99 s each on 16 vCPUs (Intel Xeon, Intel Xeon 6975P-C)."]}